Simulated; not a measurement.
{"formula": "VMnRu", "space_group": "I4mm", "property": "magnetic ground state among collinear orders", "method": {"name": "r²SCAN", "program": "dft", "known_error": "On metals of V to Ni other than oxides and halides in our tests, it told rightly whether a magnet has a net moment or is an antiferromagnet in 82 of 96, made strong magnets' net moments 14% too large on average, and gave moments to 13 of 22 that have no magnetic order. Its competing phases and elements may have used any of our builds. Put on one zero, their energies agreed within 0.13 meV per atom in nine of ten, but about one magnetic run in fifty ended in another state."}, "notes": ["The moments are spins alone, and a site's is that within a sphere whose radius is about 0.4 of its atom's shortest bond.", "Plain r²SCAN's moments in the antiferromagnetic metals that we tested were about right where the measured ones are large, but 1 to 2 μB too high where those are about 2 μB or less. Plain r²SCAN also gives moments, small or large, to many metals that have no magnetic order.", "r²SCAN's large moments on Mn made several metals' volumes over 5% too large in our tests."], "caution": "Some of these results are doubtful; see the notes after them.", "structure": {"cell": {"a": 3.018, "c": 9.012}, "sites": [["V", "2a", 0, 0, 0], ["Mn", "2a", 0, 0, 0.3299], ["Ru", "2a", 0, 0, 0.6488]], "relaxed_in": "r²SCAN", "starting_structure": "a calculated one from the Alexandria database"}, "values": {"magnetic_order": "antiferromagnetic", "kind_of_order_is_decided_in_this_method": true, "net_moment_μB_per_formula_unit": 0.0, "site_moments_μB": {"V": [1.01, -1.01], "Mn": [3.61, -3.61], "Ru": [0.11, -0.11]}, "list_of_orders": [{"order": "the ground state's order (spins opposed in none of the Mn–Mn pairs at 2.99 Å and all at 5.06 Å)", "energy_meV_per_magnetic_atom": -13.5}, {"order": "spins opposed in none of the Mn–Mn pairs at 2.99 Å and half at 5.06 Å", "energy_meV_per_magnetic_atom": -9.9}, {"order": "parallel spins on Mn with V opposed", "energy_meV_per_magnetic_atom": 0}, {"order": "spins opposed in half of the Mn–Mn pairs at 2.99 Å and 3/4 at 5.06 Å", "energy_meV_per_magnetic_atom": 90}, {"order": "spins opposed in all of the Mn–Mn pairs at 2.99 Å and half at 5.06 Å", "energy_meV_per_magnetic_atom": 181}]}, "ground_state": {"method": "r²SCAN", "program": "dft", "energy_above_hull_meV_per_atom": 23}, "notes_on_the_results": {"notes": ["By their coarse meshes of k-points, the list's energies can be several meV off.", "Spins are opposed in all of the Mn–V pairs at 2.63 Å and in none at 2.97 Å. The spins form alternating (100) layers, 1.5 Å apart.", "This is the lowest state found from eight collinear starts. The list's distances and energies, per V or Mn atom, are from rougher runs with fewer k-points, on the structure relaxed from parallel spins. With the two compared states relaxed and with the full k-points, this state lies 17.5 meV per V or Mn atom below the state whose large Mn spins are parallel. The list leaves out further states, from +125 up."]}}